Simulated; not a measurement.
{"formula": "BaAs", "space_group": "C2/m", "property": "effective masses", "method": {"name": "r²SCAN+rVV10 without spin–orbit coupling or phonons, as the bare bands' conductivity masses, averaged over each edge's carriers at 300 K", "program": "The DFT code and BoltzTraP2 26.3.1"}, "notes": ["A carrier's mass is the harmonic mean over directions.", "The distance to the next band is the least at one k-point, among the states within 0.1 eV of the edge.", "Coordinates of k are in the reciprocal axes of the conventional cell."], "caution": "Some of these results are doubtful; see the notes after them.", "structure": {"cell": {"a": 11.557, "b": 4.567, "c": 5.058, "beta": 99.04}, "sites": [["Ba", "4i", 0.1262, 0, 0.2301], ["As", "4i", 0.4115, 0, 0.3236]], "relaxed_in": "r²SCAN+rVV10", "starting_structure": "a calculated one from the Alexandria database"}, "values": {"electron_mass_mₑ": 0.69, "electron_masses_by_direction_mₑ": {"at 17° from [101]": 0.48, "along b": 0.74, "at 26° from [10−1]": 1.1}, "electron_density_of_states_mass_mₑ": 1.3, "effective_density_of_conduction_states_at_300_K_per_cm3": 3.8e+19, "conduction_bottom_at": "near k = (0.58, 0, 0.25)", "distance_to_the_next_conduction_band_eV": 0.31, "hole_mass_mₑ": 0.28, "hole_masses_by_direction_mₑ": {"along b": 0.14, "at 20° from c": 0.38, "at 20° from the normal to the bc plane": 1.0}, "hole_density_of_states_mass_mₑ": 0.36, "effective_density_of_valence_states_at_300_K_per_cm3": 5.4e+18, "valence_top_at": "zone-boundary point k = (1, 0, 0)", "distance_to_the_next_valence_band_eV": 1.08}, "ground_state": {"method": "r²SCAN+rVV10", "program": "dft", "energy_above_hull_meV_per_atom": 38, "magnetic_order": "none"}, "notes_on_the_results": {"notes": ["HSE06 puts the conduction bottom near k = (0.86, 0, −0.06), so the electrons' masses may differ from these.", "The gap of these bands, 0.17 eV, is well under HSE06's with spin–orbit coupling, 0.43, so a light band's mass is probably too light.", "The remaining notes are on the crystal's structure and ground state.", "Another structure of this formula, one built by analogy with a form of SrAs, in space group P-62m, lies 37 meV per atom below the crystal.", "In r²SCAN+rVV10, a gap as narrow as this crystal's is often half the real one, or less."], "on_the_method": {"known_error": "These bands' gap is far from HSE06's, which our tests don't cover, and a light band's mass can then be off by a factor of two or more."}}, "run_times": {"this_property": ["r²SCAN+rVV10 single point with band energies (4 atoms, 192 k-points, bands at 119 k-points): 13 s on 4 vCPUs (Intel Xeon).", "r²SCAN+rVV10 single point with band energies, 4 runs (4 atoms, 192 k-points): from 5 s (bands at 286 k-points) to 9 s (bands at 320 k-points) on 16 vCPUs, summing to 28 s.", "BoltzTraP2, band interpolation and Boltzmann transport (4 atoms, 3 bands, 630 irreducible k-points): 9 s on 4 vCPUs (AMD EPYC).", "Together these used 8.9 vCPU-minutes."]}}